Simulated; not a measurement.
{"formula": "NaHg2GaF8", "space_group": "P2/m", "property": "orbital make-up of the electronic states", "method": {"name": "r²SCAN, with Löwdin's projections of the states", "program": "our DFT code", "known_error": "In our tests on 61 crystals, our DFT code and VASP agreed within 0.05 eV on a centre and 1 point on a share nine times in ten, but another choice of orbitals often changes a share by 10 to 60% of itself, and typically moves a centre by 0.1 eV, or by 0.3 for an early metal's d and 0.7 for a metal's p."}, "notes": ["Our DFT code projects the states on free atoms' orbitals, made orthogonal by Löwdin's method, and our own script averages over energy, so counts and shares are approximate.", "A shell's centre is the mean energy of the middle 80% of its filled states, over all its element's atoms, and its marks are the means around their 10% and 90% points. Its count includes its share of the bonds, so a formally empty shell has one too.", "What a shell has below the lowest energy that is counted, as in the 2s bands of N, O and F, is left out, so its count can be short.", "Energies are from the valence-band top, and states are counted down to −12 eV, or −17 for Hg 5d and Ga 4s. A shell may have gaps between its marks, so its centre is a mean and needn't be a level. Weight in a distant band can pull a mark far out, and the centre too.", "The shares of the highest filled and the lowest empty state are means over any states that are degenerate with them. Those within 0.3 eV can differ, since a flatter band nearby can outweigh that state.", "These states are calculated without spin–orbit coupling, which would split Hg 5d.", "The remaining notes are on the crystal's structure and ground state.", "The gap of a halide in r²SCAN is typically 25 to 35% too narrow, by our tests.", "With spin–orbit coupling a gap in r²SCAN is usually too narrow, so it needn't be nearer the real one than the gap without."], "caution": "Some of these results are doubtful; see the notes after them.", "structure": {"cell": {"a": 4.994, "b": 6.937, "c": 5.034, "beta": 90.47}, "sites": [["Na", "1a", 0, 0, 0], ["Hg", "2l", 0.5, 0.2533, 0.5], ["Ga", "1b", 0, 0.5, 0], ["F", "2m", 0.2784, 0, 0.3299], ["F", "2n", 0.2492, 0.5, 0.2963], ["F", "4o", 0.1974, 0.2992, 0.8417]], "relaxed_in": "r²SCAN", "starting_structure": "a calculated one from the Alexandria database"}, "values": {"filled_shells": {"Hg 5d": {"electrons_per_atom": 9.9, "centre_eV": -3.57, "lower_mark_eV": -5.0, "upper_mark_eV": -0.8}, "Ga 4s": {"electrons_per_atom": 0.4, "centre_eV": -5.91, "lower_mark_eV": -6.4, "upper_mark_eV": -3.2}, "Ga 4p": {"electrons_per_atom": 0.5, "centre_eV": -3.7, "lower_mark_eV": -5.2, "upper_mark_eV": -1.8}, "F 2p": {"electrons_per_atom": 5.7, "centre_eV": -2.39, "lower_mark_eV": -4.7, "upper_mark_eV": -0.8}}, "shares_within_0.3_eV_of_the_valence_band_top_percent": {"F 2p": 65, "Hg 5d": 34, "the rest": 1}, "shares_within_0.3_eV_of_the_conduction_band_bottom_percent": {"F 2p": 12, "Ga 4s": 7, "Ga 4p": 1, "the rest": 80}, "shares_of_the_highest_filled_state_percent": {"F 2p": 65, "Hg 5d": 34, "the rest": 1}, "shares_of_the_lowest_empty_state_percent": {"F 2p": 10, "Ga 4s": 8, "the rest": 83}}, "ground_state": {"method": "r²SCAN", "program": "our DFT code", "energy_above_hull_meV_per_atom": 42, "magnetic_order": "none"}, "notes_on_the_results": {"notes": ["The rest of the states lies in shells that aren't named, such as most elements' outer s, or in no orbital, as between the atoms. At the conduction-band bottom it is so large that the named shells are a poor description. Most metals' empty p shells aren't projected on, so their neighbours' counts and shares take in part of that weight."]}, "run_times": {"this_property": ["Our DFT code, r²SCAN single point with density of states (12 atoms, 100 k-points, 968-point k-mesh for the density of states): 18 s on 16 vCPUs (Intel Xeon)."]}}